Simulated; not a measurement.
{"formula": "NbP4O12", "space_group": "C2/c", "property": "electric field gradients and quadrupole couplings", "method": {"name": "r²SCAN", "program": "dft", "known_error": "In our tests on 74 crystals, none a known magnet or with a U, 83 quadrupole couplings lay typically 10% from the measured ones, but small ones can be far off, and in four salts with nearly degenerate d orbitals Fe's Mössbauer splittings were mostly 1.6 to 3 times too large."}, "notes": ["The gradients are for atoms at rest. Vzz is the tensor's principal value of largest size. A coupling is the size of eQVzz/h, for the isotope's tabulated quadrupole moment Q (Stone, IAEA, INDC(NDS)-0833, 2021). A site's number counts its element's sites in the structure's order.", "The gradients are those of the magnetic state, whose order, uneven filling of the orbitals or slight distortion can give a site a gradient or an asymmetry that the structure's symmetry forbids. Where it makes a site's atoms differ, the largest is given. An NQR line leaves out the hyperfine field of that order, which would split it.", "The remaining notes are on the crystal's structure and ground state.", "r²SCAN can choose the wrong magnetic order, or give one to a crystal that really has none."], "caution": "Some of these results are doubtful; see the notes after them.", "values": {"sites": {"Nb": {"Vzz_1e21_V_per_m2": 6.26, "asymmetry": 0.04, "Vzz_axis": "at 16° to its shortest bond (to O)", "isotope": "93Nb", "quadrupole_coupling_size_MHz": 48.4, "highest_NQR_line_MHz": 8.07}, "P1": {"Vzz_1e21_V_per_m2": -5.11, "asymmetry": 0.84}, "P2": {"Vzz_1e21_V_per_m2": -7.56, "asymmetry": 0.58}, "O1": {"Vzz_1e21_V_per_m2": 10.4, "asymmetry": 0.16, "isotope": "17O", "quadrupole_coupling_size_MHz": 6.42, "highest_NQR_line_MHz": 1.92}, "O2": {"Vzz_1e21_V_per_m2": 9.6, "asymmetry": 0.25, "isotope": "17O", "quadrupole_coupling_size_MHz": 5.94, "highest_NQR_line_MHz": 1.76}, "O3": {"Vzz_1e21_V_per_m2": 14.4, "asymmetry": 0.33, "isotope": "17O", "quadrupole_coupling_size_MHz": 8.94, "highest_NQR_line_MHz": 2.63}, "O4": {"Vzz_1e21_V_per_m2": 13.7, "asymmetry": 0.29, "isotope": "17O", "quadrupole_coupling_size_MHz": 8.49, "highest_NQR_line_MHz": 2.51}, "O5": {"Vzz_1e21_V_per_m2": 9.35, "asymmetry": 0.03, "isotope": "17O", "quadrupole_coupling_size_MHz": 5.79, "highest_NQR_line_MHz": 1.74}, "O6": {"Vzz_1e21_V_per_m2": 6.97, "asymmetry": 0.1, "isotope": "17O", "quadrupole_coupling_size_MHz": 4.31, "highest_NQR_line_MHz": 1.29}}}, "structure": {"cell": {"a": 12.141, "b": 8.367, "c": 10.356, "beta": 121.42}, "sites": [["Nb", "4e", 0, 0.0547, 0.25], ["P", "8f", -0.0003, 0.2638, 0.973], ["P", "8f", 0.2009, 0.4844, 0.1871], ["O", "8f", 0.0282, 0.1244, 0.9058], ["O", "8f", 0.0248, 0.2328, 0.4018], ["O", "8f", 0.1131, 0.3616, 0.6602], ["O", "8f", 0.1179, 0.3846, 0.033], ["O", "8f", 0.1856, 0.0432, 0.3251], ["O", "8f", 0.2294, 0.4024, 0.3248]], "relaxed_in": "r²SCAN", "starting_structure": "a calculated one from the Materials Project"}, "ground_state": {"method": "r²SCAN", "program": "dft", "energy_above_hull_meV_per_atom": 16, "magnetic_order": "antiferromagnetic", "kind_of_order_is_decided_in_this_method": false}, "notes_on_the_results": {"notes": ["By Löwdin's projections, Nb's d orbitals hold 3.01 electrons, and dxy + dx²−y² − (dxz + dyz)/2 − dz² is +0.58, with z along the axis of Vzz. These counts move charge from anions to cations, so they compare only between sites with like neighbours, and to about 0.03 electron. A positive imbalance makes Vzz more positive, but uneven p orbitals, which aren't counted, often outweigh it.", "Where the asymmetry is near 1, Vzz's sign and axis say little.", "The remaining notes are on the crystal's structure and ground state.", "Learned potentials relaxed some other structures of this formula and put them higher, and DFT didn't calculate them, so one may still be lower.", "The magnetic order is undecided, since the lowest states are too close to rank with confidence.", "The gap depends on the order: in r²SCAN and on the same k-points, another state, with a net moment of 1.0 μB per formula unit, has a gap that is 0.20 eV narrower.", "Without a U, the gap in r²SCAN of a compound with moments on an open d shell can be several times too narrow."]}, "run_times": {"this_property": ["r²SCAN single point with electric field gradients (34 atoms, 100 k-points, spin-polarised): 77 s on 16 vCPUs (AMD EPYC).", "r²SCAN single point (34 atoms, 100 k-points, spin-polarised): 82 s on 16 vCPUs (AMD EPYC).", "Together these used 42 vCPU-minutes."]}}